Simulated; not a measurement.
{"formula": "Co4Pt", "space_group": "I4/m", "property": "phonon-limited electrical resistivity", "method": {"name": "Harmonic phonons and their coupling to each spin's electrons by linear response in PBEsol, without spin–orbit coupling, and then the Boltzmann equation with the spins held in the ground state's order, whose result our own script scales to the converged plasma energies", "program": "dft", "known_error": "It leaves out magnons and disorder of the spins, and in our tests it gave 0.24 to 0.79 times the measured resistivities of seven magnets that are ordered at 300 K, and Fe's current a polarisation of 21%, against 77% measured in a film (arXiv:2412.20531)."}, "notes": ["Its metals are perfectly ordered here, and a real alloy of them may not be. The resistivity is the ordered model's. Scattering by disorder is left out, and can far outweigh the phonons', so the disordered alloy's may be many times higher.", "The mesh of phonons stands for a supercell 11 Å wide.", "The current is shared between the spins by Ziman's formula, as if only phonons scattered, and no collision flipped a spin.", "Magnons and disorder of the spins are left out. They add to the resistivity and mix the two spins' currents, the more so the nearer the ordering temperature is, which isn't calculated here. Spin–orbit coupling, which mixes the spins, is left out too, and may matter with Pt.", "A magnet's phonons are interpolated plainly, with no correction from the mesh for the Fermi surface, which can put λ a fifth or more off.", "These numbers are for spins that are held in order, which can itself make directions differ. If the real crystal orders only below 300 K, or not at all, then at 300 K its current isn't polarised, and any disordered moments may scatter more than the phonons do.", "It's in PBEsol since we don't run r²SCAN's linear response on magnets.", "The remaining notes are on the crystal's structure and ground state.", "r²SCAN puts the magnetic metals Cr, Fe and Co too low in energy beside many of their compounds, so one that has been made can seem unstable, most of all where that element is among its competing phases.", "r²SCAN can give a metal moments that are too large, or that the real one lacks, and can choose the wrong order."], "caution": "Some of these results are doubtful; see the notes after them.", "structure": {"cell": {"a": 5.739, "c": 3.606}, "sites": [["Co", "8h", 0.192, 0.4047, 0], ["Pt", "2a", 0, 0, 0]], "relaxed_in": "r²SCAN", "starting_structure": "a calculated one from the Alexandria database"}, "values": {"resistivity_300K_microohm_cm": 4.6, "current_weighted_mean_free_path_300K_nm": 40, "currents_spin_polarisation_towards_the_majority_percent": 86, "largest_size_of_that_polarisation_along_any_direction_percent": 87, "carriers_by_spin": {"majority": {"plasma_energy_eV": 4.3, "states_at_fermi_level_per_eV_per_atom": 0.18, "electron_phonon_coupling_lambda": 0.086, "transport_electron_phonon_coupling": 0.086}, "minority": {"plasma_energy_eV": 3.5, "states_at_fermi_level_per_eV_per_atom": 0.9, "electron_phonon_coupling_lambda": 0.77, "transport_electron_phonon_coupling": 0.81}}}, "ground_state": {"method": "r²SCAN", "program": "dft", "energy_above_hull_meV_per_atom": 58, "magnetic_order": "ferromagnetic"}, "notes_on_the_results": {"notes": ["The values aren't for the structure given, but for the one to which it relaxes again in PBEsol, where its volume is 3.5% smaller. The moments within its atoms' spheres are 16% below the ground state's, and its net moment is 6.97 μB per formula unit, against the ground state's 8.07.", "Any mean free path isn't scaled to the converged plasma energies, and its convergence wasn't checked. With an eighth of the points on the mesh for the Fermi surface, the resistivity differs by under 1%. For any spin that carries much of the current, the full mesh's density of states is within 3% of the converged one. The phonons' own mesh wasn't refined."]}, "run_times": {"this_property": ["PBEsol single point, 2 runs (5 atoms, spin-polarised): 14 s (160 k-points) and 19 s (1,440 k-points) on 4 vCPUs (Intel Xeon).", "PBEsol relaxation (5 atoms, 640 k-points, spin-polarised, 6 steps): 17 s on 4 vCPUs (AMD EPYC).", "PBEsol DFPT electron–phonon coupling with its ground state and Boltzmann resistivity (5 atoms, 648 k-points, 24-point q-mesh, 12,288-point fine k- and q-mesh, spin-polarised): 63 min on 60 vCPUs (Intel Xeon).", "Together these used 63 vCPU-hours."]}}